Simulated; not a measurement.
{"formula": "Cu2ZrTe3", "space_group": "C2/m", "property": "vacancy", "of": {"defect": "Zr vacancy", "charge": 0}, "method": {"name": "r²SCAN+rVV10 supercell, relaxed in a fixed cell", "program": "dft", "known_error": "In 25 pure metals the vacancy's energy was 0.3 eV from the measured one on average and up to 1.1 eV off; no alloy or metallic compound was checked, and of magnetic compounds only two oxides, whose O vacancies were 0.3 and 0.9 eV too high."}, "notes": ["It is in a supercell of 48 atoms that repeats every 10.9 Å.", "In the compound the chemical potential of Zr is at most its element's, and wherever it is lower, the vacancy costs less by as much.", "The values leave out spin–orbit coupling.", "The remaining notes are on the crystal's structure and ground state.", "r²SCAN+rVV10 puts Cu's and Ag's filled d levels too high, so such a compound's gap is typically 0.6 to 1.1 eV too narrow, and can close."], "caution": "Some of these results are doubtful; see the notes after them.", "values": {"formation_energy_with_its_atom_put_in_its_element_eV": 4.4, "the_same_with_no_atom_moved_eV": 4.7, "element_as": "ω-Zr (space group P6/mmm, lower in r²SCAN+rVV10 than its usual form)", "change_of_net_moment_muB": null}, "structure": {"cell": {"a": 20.375, "b": 4.062, "c": 7.289, "beta": 98.83}, "sites": [["Cu", "4i", 0.0487, 0, 0.1482], ["Cu", "4i", 0.2857, 0, 0.576], ["Zr", "4i", 0.3539, 0, 0.9493], ["Te", "4i", 0.079, 0, 0.8171], ["Te", "4i", 0.2499, 0, 0.2204], ["Te", "4i", 0.4154, 0, 0.6372]], "relaxed_in": "r²SCAN+rVV10", "starting_structure": "a calculated one from the Materials Project"}, "ground_state": {"method": "r²SCAN+rVV10", "program": "dft", "energy_above_hull_meV_per_atom": 0, "magnetic_order": "none"}, "notes_on_the_results": {"notes": ["Relaxing moves the nearest atoms: 6 Te by between 0.22 Å inwards and 0.01 Å outwards; 3 Cu by between 0.15 Å inwards and 0.12 Å outwards.", "The defect shifts the Fermi level of so small a cell, so the energy can lie 0.5 eV above a lone defect's.", "A learned potential (PET-OMat) gave DFT its first guess, and found no other low minimum by pushing the atoms around this vacancy.", "It came out with a moment of 0.9 μB, which isn't settled, since r²SCAN gives false moments to some non-magnetic metals."]}, "run_times": {"this_property": ["The learned potential PET-OMat, relaxations of a supercell with a vacancy (47 atoms, 1 defect position): 33 s on 16 vCPUs (AMD EPYC).", "r²SCAN+rVV10 relaxation in a fixed cell, 3 runs (18 k-points): from 2.6 min (48 atoms, 4 steps) to 3.6 min (47 atoms, spin-polarised, 4 steps) on 16 vCPUs (Intel Xeon), summing to 9.2 min.", "r²SCAN+rVV10 single point, 6 runs: from 1.8 min (12 atoms, 600 k-points) to 19 min (47 atoms, 150 k-points, spin-polarised) on 16 vCPUs (Intel Xeon), summing to 41 min.", "r²SCAN+rVV10 single point (12 atoms, 72 k-points): 29 s on 4 vCPUs (Intel Xeon).", "Together these used 13 vCPU-hours.", "Its runs, timed or not, include those on the perfect crystal, but not any shared ones behind its element's energy."]}}